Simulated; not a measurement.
{"material": "amorphous SiO₂/largely crystalline HfO₂ with an oxide layer of 50% Be and 50% In", "family": "dipole layers between amorphous silica and largely crystalline hafnia", "design": {"dopant": "Be", "codopant": "In", "share": 50}, "added_cations_1e14_per_cm2": {"Be": 3.63, "In": 3.63}, "method": "Learned potentials made this structure. NEP89 quenched the two films, and PET-MAD relaxed them, and then, with every mass set to 25 u, melted the middle of the stack at 5000 K, held it at 3200 K for 4.5 ps, cooled it to 1400 K in 9 ps and then to 100 K, and relaxed it. r²SCAN at 500 eV (PAW, Γ point, dipole correction) then relaxed it for up to 12 steps, towards 0.12 eV/Å. Atoms tagged 0 stayed where the potentials put them, and those tagged 2 moved as one body. The undoped stacks' and crystalline oxides' values were calculated beforehand in the DFT code, with the same PAW files. A threshold shift is the vacuum step of a blank, which is the same stack with a layer of HfO₂, less this stack's.", "check_against_measurements": "This method missed its check: for six elements, differences between mean shifts were 0.32 V off, where 0.25 was allowed and predicting no change gives 0.44. That supports a large change's direction, and not its size. The other quantities are unchecked. No measured shift was compared for Be. No measured shift was compared for In.", "limits": "There is no silicon channel, gate metal or fixed charge, and the layer was put at the interface by hand. The potentials have no explicit long-range electrostatics. PET-MAD's energies favour large dipoles more than r²SCAN's do, so it probably exaggerates differences between layers. The slab's free faces can set its gap. The melt's height is fixed by an assumed volume for each oxide, which the added thickness mostly repeats.", "note": "This is one small glass. Its step scatters from glass to glass by 0.6 to 1.2 V, depending on the layer, so only the mean of many is a prediction. A state's shares are as the DFT code divides it among the atoms, and another division would give other shares.", "zero_of_the_shifts": "The blank only adds HfO₂ to HfO₂, which should shift nothing, yet its vacuum step lies 0.26 ± 0.05 V from that of the stack with no layer, for an unknown cause. So the zero of these shifts is unsure by about that much, and those from the blank were mostly more negative than the measured ones. This layer's mean shift is negative from the blank and positive from the stack with no layer, so the calculation doesn't show which way it moves a threshold.", "threshold_shift_of_all_cells_V": {"mean": -0.078, "standard_error": 0.077, "cells": 125, "mean_from_the_stack_with_no_layer": 0.182}, "r2SCAN": {"vacuum_step_hafnia_less_silica_eV": -1.942, "slab_gap_eV": 2.771, "highest_filled_state_shares": {"O": 0.94, "Si": 0.04, "Hf": 0.0, "In": 0.0, "Be": 0.01}, "lowest_empty_state_shares": {"O": 0.55, "Si": 0.03, "Hf": 0.06, "In": 0.35, "Be": 0.01}, "threshold_shift_V": 0.334, "largest_force_left_eV_per_angstrom": 0.2, "dopants": {"Be": {"effective_coordination_number": 3.37, "oxygen_bond_angstrom": 1.604, "share_of_its_oxygens_on_Si": 0.58, "share_of_its_oxygens_on_Hf": 0.42}, "In": {"effective_coordination_number": 4.68, "oxygen_bond_angstrom": 2.125, "share_of_its_oxygens_on_Si": 0.4, "share_of_its_oxygens_on_Hf": 0.47}}, "Si_O_Si_bridges": 41, "oxygens_on_one_Si": 14, "O_O_bonds": 0}, "structure_from_the_learned_potentials": {"cell_angstrom": [10.5, 10.5, 28.0], "elements": "O O O Si O Si O Si O O O Si Si O Si O Si O O Si O O O Si Si O O O Si Si O Si O Si O Si O Si O Si O O Si O Si O O O O Si O O O O O O O O O O Si O Si O Si O O O O O Si O Hf Hf O Hf O O O O O O Hf O Hf Hf O Hf O Hf O O O O O Hf Hf Hf O O Hf O Hf O O O O Hf Hf O O O Hf O O O Hf O O Hf O O O Hf O O O O O O Hf O Hf O O O Hf O O Hf O O Hf O O O O In O O Be Be Be In O In Be O O O O In", "tags": "111010011010001111101001000000111001010101100100101101010011110010001110222112122122121111221112111212121121212122121122212221212111212212121221111111111111111111", "positions_angstrom": [[2.444, 5.908, 9.841], [3.848, 2.243, 11.731], [4.576, 0.392, 9.82], [3.048, 6.274, 8.41], [5.874, 6.736, 10.224], [3.704, 4.766, 5.945], [3.866, 1.414, 7.456], [4.202, 0.716, 11.376], [4.495, 3.82, 15.647], [5.513, 8.206, 5.331], [6.96, 5.256, 11.969], [8.765, 9.824, 6.263], [5.03, 0.634, 8.272], [2.208, 0.648, 5.507], [2.018, 9.05, 11.496], [9.737, 5.832, 16.952], [5.75, 7.633, 8.886], [8.149, 7.717, 11.33], [8.572, 1.636, 9.717], [8.962, 6.721, 6.454], [3.2, 4.821, 11.971], [8.94, 5.704, 7.734], [10.147, 10.12, 5.419], [2.386, 6.146, 11.418], [7.987, 1.631, 8.25], [7.657, 6.452, 5.484], [0.04, 3.918, 8.891], [5.44, 9.821, 7.381], [5.764, 9.775, 5.774], [8.961, 4.293, 8.531], [5.334, 0.338, 12.475], [8.121, 9.187, 10.331], [0.744, 1.224, 9.443], [3.611, 1.467, 5.855], [2.461, 5.691, 5.342], [6.688, 6.814, 11.619], [8.666, 0.412, 7.453], [5.096, 10.422, 13.999], [1.766, 6.825, 7.589], [0.533, 10.112, 9.085], [6.324, 6.992, 7.528], [7.874, 4.442, 9.74], [3.682, 3.609, 10.893], [6.371, 1.542, 8.323], [6.106, 6.777, 5.922], [7.803, 10.35, 11.353], [8.414, 3.063, 7.601], [5.112, 5.533, 5.519], [1.568, 9.181, 9.954], [1.471, 6.856, 5.98], [6.843, 8.831, 9.321], [9.574, 9.408, 9.553], [4.819, 0.511, 5.179], [4.466, 0.898, 15.136], [8.879, 8.308, 6.859], [5.176, 3.995, 10.351], [3.632, 4.993, 7.566], [3.628, 3.132, 5.533], [2.969, 7.658, 11.74], [0.345, 3.058, 11.49], [10.327, 1.239, 16.849], [5.834, 7.516, 12.773], [1.202, 9.896, 5.925], [1.726, 8.403, 5.446], [6.785, 3.995, 10.893], [1.096, 9.805, 7.53], [4.09, 7.516, 8.609], [7.354, 10.024, 5.446], [7.099, 2.606, 11.593], [2.442, 3.256, 9.871], [0.823, 2.838, 9.934], [10.402, 6.494, 5.713], [4.15, 9.287, 22.387], [9.407, 9.282, 22.4], [5.297, 0.534, 22.821], [3.167, 9.359, 18.643], [1.646, 4.04, 19.039], [0.37, 2.282, 21.003], [10.396, 0.231, 15.641], [5.622, 5.786, 21.002], [5.293, 4.036, 22.817], [4.449, 5.959, 17.039], [4.146, 5.783, 22.387], [8.153, 2.282, 20.816], [5.585, 0.42, 16.731], [1.488, 0.534, 21.285], [6.939, 4.029, 19.125], [0.452, 7.561, 17.465], [8.786, 8.494, 14.444], [8.393, 5.791, 18.741], [0.373, 9.284, 21.004], [8.148, 5.785, 20.816], [1.863, 0.466, 19.25], [3.488, 6.753, 14.376], [1.256, 2.108, 17.236], [1.482, 7.532, 21.281], [3.084, 5.155, 15.425], [2.76, 2.184, 18.71], [7.018, 7.484, 19.055], [2.856, 0.538, 22.76], [5.632, 4.098, 17.264], [0.05, 7.528, 22.815], [3.169, 5.874, 18.729], [5.292, 7.534, 22.818], [1.297, 4.259, 14.976], [7.193, 0.59, 19.238], [8.111, 0.534, 22.778], [5.778, 7.594, 17.369], [4.147, 2.283, 22.389], [4.122, 3.864, 18.558], [2.896, 5.78, 20.798], [6.491, 10.099, 14.794], [1.484, 4.032, 21.282], [2.901, 9.295, 20.8], [4.095, 9.108, 13.952], [5.628, 9.287, 21.008], [8.116, 2.31, 18.622], [6.638, 7.547, 15.482], [2.853, 4.035, 22.756], [9.404, 2.279, 22.399], [0.368, 5.781, 20.999], [9.556, 7.475, 19.015], [8.107, 7.534, 22.773], [6.738, 4.034, 21.298], [0.05, 4.031, 22.817], [6.571, 2.238, 17.161], [2.9, 2.282, 20.799], [9.33, 5.71, 13.737], [2.854, 7.536, 22.75], [9.396, 8.764, 16.964], [8.375, 9.335, 18.656], [2.924, 10.333, 11.801], [9.402, 5.78, 22.398], [4.289, 7.599, 18.938], [8.107, 4.033, 22.772], [8.156, 9.292, 20.817], [0.373, 4.09, 17.331], [0.054, 0.531, 22.82], [1.757, 7.435, 19.136], [6.742, 0.535, 21.302], [6.83, 9.432, 17.382], [5.627, 2.284, 21.009], [6.737, 7.535, 21.299], [0.8, 8.995, 12.533], [4.167, 0.775, 18.183], [9.425, 2.642, 16.718], [4.393, 9.06, 16.823], [8.36, 6.413, 15.38], [9.492, 4.037, 18.818], [7.093, 5.607, 17.095], [9.939, 9.193, 15.483], [4.438, 7.643, 13.39], [7.265, 8.773, 14.736], [9.901, 7.576, 12.845], [0.894, 6.094, 12.057], [0.311, 4.328, 13.079], [7.827, 1.371, 11.014], [9.538, 0.666, 18.212], [0.649, 7.965, 15.323], [1.877, 5.753, 17.084], [1.842, 9.105, 17.218], [2.603, 8.652, 15.278]]}, "structure_after_r2SCAN": {"cell_angstrom": [10.5, 10.5, 28.0], "elements": "O O O Si O Si O Si O O O Si Si O Si O Si O O Si O O O Si Si O O O Si Si O Si O Si O Si O Si O Si O O Si O Si O O O O Si O O O O O O O O O O Si O Si O Si O O O O O Si O Hf Hf O Hf O O O O O O Hf O Hf Hf O Hf O Hf O O O O O Hf Hf Hf O O Hf O Hf O O O O Hf Hf O O O Hf O O O Hf O O Hf O O O Hf O O O O O O Hf O Hf O O O Hf O O Hf O O Hf O O O O In O O Be Be Be In O In Be O O O O In", "tags": "111010011010001111101001000000111001010101100100101101010011110010001110222112122122121111221112111212121121212122121122212221212111212212121221111111111111111111", "positions_angstrom": [[2.494, 5.782, 9.81], [3.855, 2.159, 11.699], [4.6, 0.34, 9.816], [3.048, 6.274, 8.41], [5.829, 6.707, 10.197], [3.704, 4.766, 5.945], [3.866, 1.414, 7.456], [4.203, 0.631, 11.374], [4.731, 3.422, 14.762], [5.513, 8.206, 5.331], [6.845, 5.218, 11.95], [8.765, 9.824, 6.263], [5.03, 0.634, 8.272], [2.208, 0.648, 5.507], [2.078, 8.923, 11.388], [9.798, 5.032, 16.408], [5.732, 7.63, 8.87], [8.172, 7.609, 11.191], [8.577, 1.617, 9.712], [8.962, 6.721, 6.454], [3.268, 4.68, 11.936], [8.94, 5.704, 7.734], [10.147, 10.12, 5.419], [2.469, 6.016, 11.381], [7.987, 1.631, 8.25], [7.657, 6.452, 5.484], [0.04, 3.918, 8.891], [5.44, 9.821, 7.381], [5.764, 9.775, 5.774], [8.961, 4.293, 8.531], [5.264, 0.221, 12.519], [8.114, 9.139, 10.295], [0.751, 1.158, 9.304], [3.611, 1.467, 5.855], [2.461, 5.691, 5.342], [6.71, 6.775, 11.536], [8.666, 0.412, 7.453], [5.009, 10.153, 14.004], [1.766, 6.825, 7.589], [0.504, 10.056, 9.043], [6.324, 6.992, 7.528], [7.889, 4.435, 9.762], [3.71, 3.489, 10.812], [6.371, 1.542, 8.323], [6.106, 6.777, 5.922], [7.812, 10.292, 11.332], [8.414, 3.063, 7.601], [5.112, 5.533, 5.519], [1.499, 9.07, 9.914], [1.471, 6.856, 5.98], [6.811, 8.819, 9.321], [9.551, 9.368, 9.512], [4.819, 0.511, 5.179], [4.566, 0.542, 15.275], [8.879, 8.308, 6.859], [5.197, 3.893, 10.276], [3.632, 4.993, 7.566], [3.628, 3.132, 5.533], [3.045, 7.552, 11.588], [0.342, 2.747, 11.341], [10.476, 0.457, 16.326], [5.941, 7.585, 12.725], [1.202, 9.896, 5.925], [1.726, 8.403, 5.446], [6.778, 3.936, 10.877], [1.096, 9.805, 7.53], [4.09, 7.516, 8.609], [7.354, 10.024, 5.446], [7.104, 2.555, 11.59], [2.463, 3.162, 9.8], [0.84, 2.741, 9.806], [10.402, 6.494, 5.713], [4.236, 8.459, 21.846], [9.492, 8.454, 21.858], [5.382, -0.294, 22.28], [3.202, 8.518, 18.126], [1.768, 3.248, 18.489], [0.456, 1.454, 20.461], [10.616, -0.628, 15.15], [5.708, 4.958, 20.46], [5.378, 3.209, 22.275], [4.501, 5.202, 16.516], [4.232, 4.956, 21.845], [8.238, 1.454, 20.275], [5.84, -0.354, 16.688], [1.573, -0.294, 20.743], [7.061, 3.252, 18.624], [0.527, 6.716, 16.933], [8.566, 7.935, 14.069], [8.464, 4.949, 18.198], [0.459, 8.456, 20.462], [8.234, 4.958, 20.274], [1.881, -0.365, 18.688], [3.454, 6.47, 14.006], [1.401, 1.3, 16.674], [1.568, 6.705, 20.739], [3.249, 4.704, 14.826], [2.875, 1.343, 18.177], [7.102, 6.613, 18.575], [2.942, -0.289, 22.218], [5.692, 3.29, 16.471], [0.135, 6.7, 22.273], [3.234, 5.028, 18.181], [5.378, 6.706, 22.276], [1.439, 3.646, 14.595], [7.194, -0.17, 18.606], [8.196, -0.294, 22.236], [5.802, 6.84, 16.961], [4.233, 1.456, 21.847], [4.195, 2.984, 17.773], [2.981, 4.953, 20.256], [6.369, 9.492, 14.616], [1.57, 3.204, 20.74], [2.987, 8.467, 20.258], [3.92, 8.915, 13.82], [5.713, 8.459, 20.466], [8.25, 1.599, 18.067], [6.484, 6.79, 15.038], [2.939, 3.207, 22.214], [9.49, 1.452, 21.857], [0.453, 4.953, 20.457], [9.66, 6.631, 18.505], [8.193, 6.707, 22.231], [6.824, 3.207, 20.757], [0.135, 3.203, 22.275], [6.79, 1.552, 16.622], [2.986, 1.454, 20.257], [9.258, 5.199, 13.284], [2.939, 6.708, 22.208], [9.508, 7.998, 16.529], [8.534, 8.527, 18.175], [2.887, 10.257, 11.706], [9.488, 4.952, 21.856], [4.332, 6.729, 18.493], [8.192, 3.205, 22.231], [8.242, 8.464, 20.275], [0.532, 3.321, 16.72], [0.14, -0.297, 22.278], [1.823, 6.643, 18.604], [6.828, -0.293, 20.76], [7.051, 8.528, 16.921], [5.712, 1.456, 20.467], [6.823, 6.707, 20.758], [0.949, 8.726, 12.537], [4.316, -0.04, 18.031], [9.599, 1.846, 16.099], [4.602, 8.419, 16.624], [8.255, 5.755, 14.925], [9.619, 3.222, 18.234], [7.174, 4.76, 16.537], [9.769, 8.435, 15.069], [4.427, 7.505, 13.292], [6.924, 8.075, 14.144], [9.943, 7.172, 12.659], [0.974, 5.868, 11.967], [0.341, 3.982, 12.873], [7.844, 1.322, 11.009], [9.629, -0.097, 17.662], [0.412, 7.167, 14.732], [1.954, 5.034, 16.566], [1.95, 8.211, 16.6], [2.03, 8.433, 14.504]]}, "run_times": ["melt and quench of 2 cells with the learned potential PET-MAD, 64 runs (162 atoms): 2,107 to 5,176 s each on 4 vCPUs (AMD EPYC, Intel Xeon).", "r²SCAN relaxation, 128 runs (162 atoms): 114 to 849 s each on 16 vCPUs (AMD EPYC, Intel Xeon).", "HSE06 single point, 4 runs (162 atoms): 663 to 802 s each on 16 vCPUs (Intel Xeon)."]}